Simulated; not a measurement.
{"formula": "Au2HfGa", "space_group": "I4/mmm", "property": "optical response and colour of a metal", "method": {"name": "r²SCAN", "program": "dft", "known_error": "In our tests on 21 metals, its reflectance near 633 nm missed the measured one by 4 percentage points in the median, but by 19 to 28 in copper, TiN and AuAl₂, and in an earlier test by 38 in VN."}, "notes": ["The spectrum is that of independent particles, without local fields or spin–orbit coupling. The free electrons' damping isn't calculated, but taken as 0.1 eV. The transitions between bands are smeared by 0.1 eV, and their lifetimes, which would smooth peaks and dips, are left out.", "A reflectance is a flat surface's at normal incidence, and the colour is that of its mirror reflection in daylight. They and ε are means over polarisations. The film is free-standing and has that mean ε, and the sunlight is AM1.5G. The sphere is far smaller than the wavelength, and a value for a range is a mean over photon energy.", "r²SCAN puts the filled d bands of Au too high, so any transitions from them begin too low, in a true metal by some tenths of an eV.", "The lowest plasmon is taken as the first energy at which ε₁ rises through zero with an ε₂ under 2, or under 5 if that zero is sharp. The strongest peak of energy loss can lie far higher. Over 8 eV ε₁ often grazes zero, so the plasmon can be many eV wide, and another zero could have counted. Its energy hasn't been tested against measurement."], "structure": {"cell": {"a": 4.287, "c": 7.776}, "sites": [["Au", "4d", 0, 0.5, 0.25], ["Hf", "2a", 0, 0, 0], ["Ga", "2b", 0, 0, 0.5]], "relaxed_in": "r²SCAN", "starting_structure": "a calculated one from the Alexandria database"}, "values": {"unscreened_plasma_energy_of_free_electrons_eV": 5.8, "least_unscreened_plasma_energy_over_polarisations_eV": 5.29, "polarisation_of_plasmon_and_onset": "along c", "lowest_plasmon_eV": 13.55, "interband_onset_eV": null, "reflectance_percent": {"450 nm": 58, "550 nm": 60, "633 nm": 59, "650 nm": 59}, "permittivity_at_633_nm": {"ε1": -5.3, "ε2": 21}, "interband_ε2": {"0.5 eV": 28, "0.75 eV": 31, "1 eV": 39, "1.25 eV": 40, "1.5 eV": 32, "2 eV": 21, "3 eV": 12, "5 eV": 8.0}, "plasmonic_quality_−ε1/ε2_at_633_nm": 0.25, "colour_CIELAB": {"L*": 82, "a*": -1, "b*": 2, "C*": 2}, "sunlight_absorbed_by_an_opaque_piece_percent": 37, "daylight_through_a_10_nm_film_percent": 22, "width_of_hyperbolic_range_eV": 0.0, "absorption_of_a_small_sphere_in_water_um2_per_um3": {"400 to 700 nm": 15, "700 to 1350 nm": 4.2}, "mean_interband_ε2_from_800_to_2500_nm": 35}, "ground_state": {"method": "r²SCAN", "program": "dft", "energy_above_hull_meV_per_atom": 97, "magnetic_order": "none"}, "notes_on_the_results": {"notes": ["The free electrons' plasma energy is 5.80 eV (5.3 across c and 6.7 along c). The plasmon is given for light polarised along c, where the crystal conducts best. That polarisation's ε₁ first rises through zero at 5.17 eV, but with an ε₂ of 5.3 that is too damped to count as a plasmon. The lowest zero that is sharp, or has little loss, is the plasmon at 13.55 eV.", "Up to 8 eV, the mean ε₂ of the transitions between bands has a local peak of 44 at 1.1 eV. For light polarised along c, the ε₂ of the transitions between bands is already over 1 at 0.3 eV, the lowest energy that is looked at, so no onset is given. A clear window, in which it stays under 1 just above the plasmon, is looked for only where the plasmon lies under 5 eV.", "At 633 nm, by axis, ε is 1.3 + 19i across c and −18 + 26i along c. Depending on the polarisation, it reflects 52% across c and 73% along c, a contrast of 21 points.", "The absorption of a small sphere of it in water has no strong, clear peak between 0.5 and 5 eV, but rises to 64 μm² per μm³ by 5 eV. The sphere's plasmon needs ε₁ near −3.5 and a small ε₂.", "From 3.20 eV to 4.13 eV, ε₁ is negative for one polarisation and positive for another, and that is the widest of several such stretches. But to count as hyperbolic it has to be larger in size than ε₂ in both, and no such range is 0.05 eV wide. Within that stretch it comes nearest at 3.40 eV, where ε is 1.6 + 12i across c and −4.3 + 7.1i along c."]}, "run_times": {"this_property": ["r²SCAN single point with independent-particle optics (4 atoms, 800 k-points, 400-point k-mesh for the optics, 67 bands, k·p interpolation between the k-points): 30 s on 4 vCPUs (Intel Xeon)."]}}